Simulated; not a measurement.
{"formula": "BaFe(BO3)2", "space_group": "P-1", "property": "electronic permittivity and Born charges", "method": {"name": "HSE06 perturbation theory, with the ions held, on the structure from r²SCAN+U (U = 2.5 eV on Fe), in its magnetic order", "program": "dft", "known_error": "In our tests of HSE06 on 15 magnetic insulators, beside four in which it gave no value or didn't finish, the electronic permittivity was typically 6% from the measured one, and no crystal's mean error was much over 10%, except in two compounds of Eu, whose values were 20 and 51% too high."}, "notes": ["The indices and the reflectance, at normal incidence, hold well below the gap and above the vibrations, and the polarisability is by Clausius and Mossotti's relation. A single permittivity is a mean over directions, and the single index and the reflectance follow from the mean electronic permittivity. The principal indices are listed lowest first, and the birefringence is their spread.", "Tensors have x along a and y in the plane of a and b, and a Born tensor is that of the atom at its site's listed position, with a row for each direction of the field. An element's sites are numbered in the structure's order.", "The structure's stability wasn't tested in HSE06.", "The remaining notes are on the crystal's structure and ground state.", "In our tests on oxides, the gap in r²SCAN with a U missed measured ones by 0.5 eV on average, and was about as often too wide as too narrow.", "r²SCAN+U can choose the wrong magnetic order, or give one to a crystal that really has none."], "caution": "Some of these results are doubtful; see the notes after them.", "values": {"electronic_permittivity": 5.31, "refractive_index": 2.31, "principal_refractive_indices": [1.815, 2.239, 2.763], "birefringence": 0.947, "reflectance_below_the_gap": 0.156, "electronic_polarisability_Å3_per_formula_unit": 17.1, "electronic_permittivity_tensor": [[7.05, -1.08, 0.23], [-1.08, 5.29, -0.77], [0.23, -0.77, 3.6]], "born_charges_e": [{"site": "Ba", "mean": 3.01, "tensor": [[2.59, -0.34, 0.25], [0.06, 2.58, -0.79], [-0.03, -0.04, 3.85]]}, {"site": "Fe", "mean": 3.84, "tensor": [[4.43, -0.58, -0.56], [0.5, 4.67, 1.28], [-0.02, -0.09, 2.41]]}, {"site": "B", "mean": 2.77, "tensor": [[4.77, 1.81, -0.08], [-1.26, 3.19, 0.13], [0.39, -0.3, 0.36]]}, {"site": "O1", "mean": -1.94, "tensor": [[-3.23, 0.07, -0.66], [0.78, -1.4, 0.47], [-0.26, 0.28, -1.17]]}, {"site": "O2", "mean": -1.95, "tensor": [[-2.92, -1.64, 1.03], [-0.48, -1.84, -0.3], [0.37, -0.05, -1.09]]}, {"site": "O3", "mean": -2.31, "tensor": [[-2.13, 0.22, -0.14], [0.68, -3.58, -0.54], [-0.48, 0.14, -1.22]]}]}, "structure": {"cell": {"a": 4.835, "b": 4.971, "c": 6.354, "alpha": 91.69, "beta": 111.01, "gamma": 118.51}, "sites": [["Ba", "1a", 0, 0, 0], ["Fe", "1g", 0, 0.5, 0.5], ["B", "2i", 0.4562, 0.2353, 0.6834], ["O", "2i", 0.227, 0.3185, 0.6993], ["O", "2i", 0.2356, 0.5265, 0.3121], ["O", "2i", 0.3978, 0.9462, 0.7082]], "relaxed_in": "r²SCAN+U (U = 2.5 eV on Fe)", "starting_structure": "a calculated one from the Alexandria database"}, "ground_state": {"method": "r²SCAN+U", "program": "dft", "energy_above_hull_meV_per_atom": 85, "magnetic_order": "antiferromagnetic", "kind_of_order_is_decided_in_this_method": false}, "notes_on_the_results": {"notes": ["Where the gap without exact exchange is narrow or closed, as it is here, HSE06's electronic permittivity can be far off.", "The remaining notes are on the crystal's structure and ground state.", "The crystal's relaxation began in space group R-3 with 10 atoms in the primitive cell, and didn't keep that symmetry.", "The magnetic order is undecided, since the states that were compared may fill their orbitals differently.", "Against the structure on which the magnetic orders were first compared, the lowest one's relaxation strains the crystal by up to 3.3% and shifts atoms by up to 0.12 Å."]}, "run_times": {"this_property": ["HSE06 single point (20 atoms, 36 k-points, spin-polarised): 7.0 min on 16 vCPUs (Intel Xeon).", "HSE06 DFPT permittivity and Born charges with their ground state (20 atoms, 36 k-points, further k-points of its own for the field's response, spin-polarised): 6.4 min on 32 vCPUs (Intel Xeon).", "Together these used 5.3 vCPU-hours."]}}